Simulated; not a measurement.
{"step": "cyclo[C(C)CHCHCHCH]* → cyclo[C(C)CCHCHCH]* + H*", "face": "Ir(111)", "about": "Part of a network of reactions for the thermal atomic layer deposition of Ir on itself. The slab was cut from the crystal at rev-vdW-DF2's lattice (a = 3.859 Å), and is 11.1 Å thick, with its lowest 67% of atoms held. In rev-vdW-DF2's tests of this slab with Cl, CO and an adatom, a finer k-mesh than the energies' moved an energy of adsorption by up to 0.02 eV (1.0%), a wider cell (where the site was the same) by 0.05 eV (2.3%), and more held layers by 0.06 eV (2.9%), where the percentages are of those energies' mean size.", "method": "Plane-wave PAW DFT in our DFT code. rev-vdW-DF2 made the structures and vibrations, from starts that learned potentials proposed, and r²SCAN+rVV10, optB88-vdW and RPBE are single points on those structures. optB88-vdW is close kin to rev-vdW-DF2, so their agreement shows little, and RPBE has no dispersion, so it binds large fragments too weakly. A star marks what is adsorbed. Each fragment is alone in its cell on a clean face, where a film that grows is crowded and rough. Energies are electronic, with no zero-point energy unless they say so. The slab is Ir96, with its lowest 64 atoms held, in a cell of 1.03 nm² by 30 Å, with a dipole correction. Its k-mesh is 2×2 shifted for structures and 3×3 shifted for energies, which are extrapolated from a Gaussian smearing of 0.2 eV. Each energy had a search for lower electronic states. rev-vdW-DF2's also tested for a magnet, and the other methods have spin only where it found one. Wavenumbers are with the slab held still, so by the reduced mass the stretch of a bond to one of its atoms is too low, by up to about half where that atom is much the lighter. Reactants and products are each at their lowest found, and apart, from runs that aren't among those timed here. Atoms count as bonded within 1.22 times the sum of their covalent radii plus 0.1 Å, and hollows of different stacking aren't told apart.", "search": "The learned potential PET-MAD began 18 scans and 40 guesses with the bonds half made, and refined the lowest, which it also tried at 24 other places. Another learned potential climbed from 32 copies of the lowest tops. DFT tried 3 of the lowest paths, and a lower one may exist. Moves between sites and conformers are taken to be faster than the step. One calculator jumped between all these structures, which is the likely cause of any warning on its trajectory's energy.", "known_errors": ["Against 15 barriers of small molecules on Ru, Rh, Ir and NiAl, derived from measurements (three are those of functionals that match molecular beams, one of them RPBE), the mean absolute error was 0.41 eV (46% of the mean size) in rev-vdW-DF2, 0.50 (55%) in r²SCAN+rVV10, 0.35 (39%) in optB88-vdW and 0.16 (18%) in RPBE. On average rev-vdW-DF2 put the 7 from the gas 0.56 eV (77%) too low, the 5 splittings on the surface 0.29 eV (31%) too low and the 3 recombinations 0.28 eV (22%) too high. In rev-vdW-DF2, 29 differences between them of over 0.2 eV (0.87 on average) were 58% off, and 86% had the right sign. So rev-vdW-DF2 missed our pass mark (0.2 eV and 25%, with differences under 50% off and 85% right in sign). RPBE met it. Trends between faces are barely tested. No measured case had a halogen, a precursor or a large ligand, or was on Mo or a silicide.", "A random 162 steps were searched again on PET-MAD alone, about three times as hard and from another seed. In rev-vdW-DF2 its top was over 0.1 eV lower (about 14% of a typical barrier) in 24, and that much higher in 11. Only 10 of the lower ones were converged saddles that lead to the products, and those were at most 0.5 eV lower.", "As a test of the program alone, VASP made r²SCAN+rVV10 single points on the same structures for 1099 steps of smaller fragments without spin. Its barriers differed from our DFT code's by a mean 0.004 eV (0.6% of their mean size), and by at most 0.03."], "outcome": "The top is a saddle that was converged on DFT's forces, with a negative curvature along its mode. DFT relaxations from its two sides gave the structures before and after it. Those could stop at 0.05 eV/Å, so either may be a shelf and no true minimum.", "top_above_the_reactants_eV": {"rev-vdW-DF2": 0.98, "r²SCAN+rVV10": 1.02, "optB88-vdW": 0.96, "RPBE": 0.84, "range": "0.18 eV, 19% of their mean size (0.06 eV without RPBE)"}, "reaction_energy_eV": {"rev-vdW-DF2": 0.34, "r²SCAN+rVV10": 0.34, "optB88-vdW": 0.28, "RPBE": 0.17, "range": "0.17 eV, 60% of their mean size (0.06 eV without RPBE)", "signs": "agree"}, "rates": {"about": "By transition-state theory, at kT/h over the highest in free energy of the top and the two sides, with no tunnelling, diffusion or count of equivalent paths. Where two fragments meet, a constant is per site, and is to be multiplied by both coverages. The adsorbate's atoms vibrate harmonically on a rigid slab, with imaginary modes and those under 50 cm⁻¹ raised to that, which understates the entropy of what is loosely bound.", "°C": [200, 300, 400], "forward": {"rev-vdW-DF2_zero_point_change_to_the_top_eV": -0.16, "rev-vdW-DF2_prefactor_over_the_top_at_300_°C_per_s": "3.0e+13", "log10_rate_constant_per_s": {"rev-vdW-DF2": [4.6, 6.3, 7.4], "r²SCAN+rVV10": [4.2, 5.9, 7.1], "optB88-vdW": [4.9, 6.5, 7.6], "RPBE": [6.1, 7.5, 8.5], "range": [1.9, 1.6, 1.4], "range_without_RPBE": [0.7, 0.6, 0.5]}}, "backward": {"rev-vdW-DF2_zero_point_change_to_the_top_eV": -0.03, "rev-vdW-DF2_prefactor_over_the_top_at_300_°C_per_s": "6.3e+12", "log10_rate_constant_per_s": {"rev-vdW-DF2": [6.3, 7.4, 8.3], "r²SCAN+rVV10": [5.8, 7.1, 8.0], "optB88-vdW": [5.9, 7.1, 8.0], "RPBE": [6.0, 7.2, 8.0], "range": [0.5, 0.3, 0.3], "range_without_RPBE": [0.5, 0.3, 0.3]}}}, "in_rev-vdW-DF2": {"apart": {"cyclo[C(C)CHCHCHCH]*": "C to 3 Ir; C to 1 Ir (×5)", "cyclo[C(C)CCHCHCH]*": "C to 3 Ir; C to 1 Ir (×2); C to 2 Ir", "H*": "H to 1 Ir"}, "along_the_path": {"before": {"eV_against_the_top_on_the_structures_mesh": -0.93, "parting_C3–H4_Å": 1.1, "bonded": "C to 3 Ir; C to 1 Ir (×5)"}, "top": {"eV_against_the_top_on_the_structures_mesh": 0.0, "parting_C3–H4_Å": 1.47, "bonded": "C to 3 Ir; C to 1 Ir (×2); C to 2 Ir; H to 1 Ir"}, "after": {"eV_against_the_top_on_the_structures_mesh": -0.43, "parting_C3–H4_Å": 2.66, "bonded": "C to 3 Ir; C to 1 Ir (×2); C to 2 Ir; H to 2 Ir"}}, "at_the_top": {"bonds_to_the_slab_Å": {"C1–Ir(s)": [2.0, 2.02, 2.12], "C2–Ir(s)": [2.19], "C3–Ir(s)": [2.05, 2.38], "H4–Ir(s)": [1.68], "C5–Ir(s)": [2.26]}, "own_bonds_Å": {"C1–C2": 1.46, "C2–C3": 1.48, "C3–C5": 1.46, "C5–C7": 1.47, "C2–C9": 1.46, "C7–C9": 1.37}, "bader_charge_e": -0.48, "bader_charges_e": {"C1": -0.37, "C2": -0.07, "C3": -0.18, "C5": -0.09, "C7": -0.02, "C9": -0.02}, "work_function_eV": {"clean": 5.75, "with_it": 4.92}, "d_band_centre_of_the_bonded_atoms_when_clean_eV": -2.13, "largest_move_of_a_slab_atom_Å": 0.18, "wavenumbers_cm-1": "791i 127 156 244 280 293 411 483 506 579 594 616 729 742 777 797 889 937 1000 1045 1089 1167 1232 1267 1343 1453 1876 3071 3120 3138", "structure_Å": "C1 0.00 0.00 1.30; C2 0.26 1.20 2.08; C3 1.46 1.99 1.72; H4 2.78 1.37 1.83; C5 1.29 3.33 2.28; H6 2.16 3.89 2.65; C7 0.05 3.28 3.05; H8 -0.34 4.13 3.62; C9 -0.55 2.05 2.95; H10 -1.50 1.75 3.38; Ir(s) -1.48 -0.78 0.15; Ir(s) -0.13 1.65 -0.03; Ir(s) 1.34 -0.84 0.07; Ir(s) 2.72 1.56 0.16; Ir(s) 1.26 4.00 0.12"}}, "run_times": ["a search for a fragment's poses with the learned potential PET-MAD (106 atoms): 328 s on 16 vCPUs (AMD EPYC).", "a search for a step's saddles with the learned potential PET-MAD (106 atoms): 603 s on 16 vCPUs (AMD EPYC).", "rev-vdW-DF2 search for a saddle and its ends in our DFT code, with the learned potential PET-MAD choosing the steps, 2 runs (106 atoms): 769 to 1,136 s each on 16 vCPUs (AMD EPYC).", "rev-vdW-DF2 relaxation of a slab in our DFT code (96 atoms): 58 s on 16 vCPUs (AMD EPYC).", "rev-vdW-DF2 single point on a slab in our DFT code, with a search for lower electronic states, 3 runs (96 to 106 atoms): 37 to 602 s each on 16 vCPUs (AMD EPYC).", "r²SCAN+rVV10 single point on a slab in our DFT code, with a search for lower electronic states, 2 runs (96 to 106 atoms): 211 to 276 s each on 16 vCPUs (AMD EPYC).", "optB88-vdW single point on a slab in our DFT code, with a search for lower electronic states, 2 runs (96 to 106 atoms): 70 to 112 s each on 16 vCPUs (AMD EPYC).", "RPBE single point on a slab in our DFT code, with a search for lower electronic states, 2 runs (96 to 106 atoms): 52 to 74 s each on 16 vCPUs (AMD EPYC).", "searches for saddles and their ends with a learned potential, and not DFT (106 atoms): 26 s on one shared H100.", "rev-vdW-DF2 force constants of an adsorbate by finite differences in our DFT code, 2 runs (106 atoms): 706 to 758 s each on 16 vCPUs (AMD EPYC)."]}